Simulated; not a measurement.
{"formula": "RbTcCl6", "space_group": "R-3m", "property": "magnetocrystalline anisotropy and orbital moments", "method": {"name": "r²SCAN with spin–orbit coupling, by second variation with a local stand-in for r²SCAN's exchange–correlation kernel in the spins' response", "program": "dft", "known_error": "On 20 ferromagnetic metals in our tests, given their measured structures and orders, it had the measured easy direction for 15 and the anisotropy constant within a factor of two for 10, but another order can reverse its sign."}, "notes": ["These values belong to the calculated collinear order, which may well not be the real one, and another order would have others.", "The finest k-mesh has 1,408 points, with 121 empty bands and a smearing of 0.1 eV.", "The remaining notes are on the crystal's structure and ground state.", "Without a U, r²SCAN+rVV10 can turn an insulating oxide or halide with moments into a metal.", "r²SCAN+rVV10 can give a metal moments that are too large, or that the real one lacks, and can choose the wrong order."], "caution": "The crystal's structure or ground state is in some doubt; see the notes after the results.", "values": {"anisotropy_constant_MJ_per_m3": null}, "structure": {"cell": {"a": 9.231, "c": 8.499}, "sites": [["Rb", "3a", 0, 0, 0], ["Tc", "3b", 0, 0, 0.5], ["Cl", "18h", 0.1181, 0.8819, 0.658]], "relaxed_in": "r²SCAN+rVV10", "starting_structure": "a calculated one from the Alexandria database"}, "ground_state": {"method": "r²SCAN+rVV10", "program": "dft", "energy_above_hull_meV_per_atom": 53, "magnetic_order": "ferromagnetic"}, "notes_on_the_results": {"notes": ["None of the figures below is given as a value, since it is an oxide or a halide that comes out as a metal, which is often false and then spoils the anisotropy.", "Spin–orbit coupling is added to the collinear state by second variation. In r²SCAN the spin moments within atomic spheres are Tc 1.50 μB. The net spin moment gives μ₀M = 0.11 T.", "The easy axis comes out as c. Spins at right angles to it, along a, cost 1.92 meV per magnetic atom more, so K = 1.47 MJ/m³, to within about 0.10 from the k-points and their smearing.", "Orbital moments within atomic spheres, in second variation, with the spins along c and then along a, and positive where parallel to the atom's spin: Tc −0.091 and −0.061 μB.", "The remaining notes are on the crystal's structure and ground state.", "The Tc ions lie on a symmetry axis and, by a rough count from the net moment, may have their d level partly filled. Uniform strains that split it led to no clearly lower state, but no run started from a Jahn–Teller distortion that alternates from ion to ion. So r²SCAN+rVV10 could have missed a gap that needs such a distortion, or an order of the orbitals or charges."]}, "run_times": {"this_property": ["r²SCAN single point with force-theorem magnetic anisotropy (8 atoms, 176 k-points, spin-polarised): 79 s on 4 vCPUs (Intel Xeon).", "r²SCAN single point with force-theorem magnetic anisotropy (8 atoms, 176 k-points, 1,408-point k-mesh for the non-self-consistent bands, spin-polarised): 80 s on 16 vCPUs (Intel Xeon).", "pymatgen, Ewald sums of magnetic dipoles: 1 s on 4 vCPUs (Intel Xeon).", "Together these used 27 vCPU-minutes."]}}